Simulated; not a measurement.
{"formula": "Ca2MgS3", "space_group": "P-3m1", "property": "infrared spectrum", "method": {"name": "r²SCAN, from the harmonic vibrations at Γ and the Born charges", "program": "dft", "known_error": "In our tests of r²SCAN on 200 measured infrared and Raman lines of 41 crystals, half of the frequencies were within 1.6% and nine in ten within 7%, soft ones worst, but no intensity was compared with a measurement."}, "notes": ["By symmetry, the optical modes are 2A1g + 2Eg, seen in Raman spectra alone; and 3A2u + 3Eu, seen in infrared spectra alone.", "Only a few kinds of bond are examined in naming a mode's motion, so it may also stretch others.", "The lines are at their harmonic, transverse frequencies. Stability away from Γ wasn't calculated. Intensities are areas, averaged over directions and for a mole of the formula as it's written. A relative one has the largest as 100, and is null where symmetry forbids the line. Brackets give the direction of the field that is absorbed. Only the main shares of the kinetic energy are given.", "The remaining notes are on the crystal's structure and ground state.", "The gap in r²SCAN is typically 20 to 30% too narrow, by our tests."], "structure": {"cell": {"a": 3.913, "c": 9.589}, "sites": [["Ca", "2d", "1/3", "2/3", 0.3252], ["Mg", "1a", 0, 0, 0], ["S", "1b", 0, 0, 0.5], ["S", "2d", "1/3", "2/3", 0.8507]], "relaxed_in": "r²SCAN", "starting_structure": "a calculated one from the Open Quantum Materials Database"}, "values": {"infrared_active_lines": 6, "strongest_line_cm-1": 236, "its_intensity_km_per_mol": 1384, "total_intensity_km_per_mol": 2946, "highest_polar_longitudinal_frequency_cm-1": 368, "lines": [{"frequency_cm-1": 128, "symmetry": "Eg", "relative_intensity": null, "raman_active": true, "kinetic_energy": "Ca 61%, S 39%"}, {"frequency_cm-1": 138, "symmetry": "Eu (⊥ c)", "relative_intensity": 1, "raman_active": false, "kinetic_energy": "Mg 52%, S 29%, Ca 19%"}, {"frequency_cm-1": 208, "symmetry": "Eu (⊥ c)", "relative_intensity": 41, "raman_active": false, "kinetic_energy": "S 66%, Mg 34%", "motion": "stretches Mg–S"}, {"frequency_cm-1": 213, "symmetry": "Eg", "relative_intensity": null, "raman_active": true, "kinetic_energy": "S 61%, Ca 39%", "motion": "stretches Ca–S"}, {"frequency_cm-1": 215, "symmetry": "A1g", "relative_intensity": null, "raman_active": true, "kinetic_energy": "Ca 51%, S 49%"}, {"frequency_cm-1": 215, "symmetry": "A2u (∥ c)", "relative_intensity": 16, "raman_active": false, "kinetic_energy": "S 62%, Ca 33%"}, {"frequency_cm-1": 236, "symmetry": "Eu (⊥ c)", "relative_intensity": 100, "raman_active": false, "kinetic_energy": "S 58%, Ca 41%", "motion": "stretches Ca–S"}, {"frequency_cm-1": 237, "symmetry": "A2u (∥ c)", "relative_intensity": 54, "raman_active": false, "kinetic_energy": "S 52%, Mg 38%", "motion": "stretches Ca–S"}, {"frequency_cm-1": 332, "symmetry": "A1g", "relative_intensity": null, "raman_active": true, "kinetic_energy": "S 51%, Ca 49%", "motion": "stretches Ca–S"}, {"frequency_cm-1": 348, "symmetry": "A2u (∥ c)", "relative_intensity": 0, "raman_active": false, "kinetic_energy": "Mg 44%, S 38%, Ca 17%"}]}, "ground_state": {"method": "r²SCAN", "program": "dft", "energy_above_hull_meV_per_atom": 26, "magnetic_order": "none"}, "notes_on_the_results": {"notes": ["The Born charges, as means over directions and each element's atoms, are 2.33 for Ca, 2.34 for Mg and −2.33 for S."]}, "run_times": {"this_property": ["r²SCAN DFPT Γ-point phonons, permittivity and Born charges with their ground state (6 atoms, 72 k-points, further k-points of its own for the field's response): 35 s on 4 vCPUs (Intel Xeon)."]}}